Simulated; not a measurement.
{"formula": "Ca5LaZn6", "space_group": "Cmmm", "property": "relaxed structure and formation energy", "method": {"name": "r²SCAN", "program": "dft", "known_error": "On alloys and other crystals with few anions or none in our tests, it missed measured formation enthalpies by 0.05 eV per atom and volumes by 1.5% on average. Its competing phases and elements may have used any of our builds. Put on one zero, their energies agreed within 0.13 meV per atom in nine of ten, but about one magnetic run in fifty ended in another state."}, "notes": ["A learned potential took the relaxation's first steps, and DFT finished it. No distortion of lower symmetry was looked for, except any that an order of spins or orbitals brings, so the crystal may be unstable against one.", "The hull is built from a list of measured and predicted phases of these elements, in the same method. Most of those were relaxed by a learned potential and then loosely by DFT, which in a few left the potential's cell as it was.", "The states at the Fermi level are averaged over about 0.1 eV.", "A label such as Ca1 counts that element's sites, in the structure's order.", "The formation energy is relative to fcc Ca, double hcp La and hcp Zn.", "Our list of phases has no other structure of this formula, so none was compared."], "structure": {"cell": {"a": 5.199, "b": 15.562, "c": 7.351}, "sites": [["Ca", "2a", 0, 0, 0], ["Ca", "4i", 0, 0.3349, 0], ["Ca", "4j", 0, 0.3309, 0.5], ["La", "2d", 0, 0, 0.5], ["Zn", "4l", 0, 0.5, 0.2559], ["Zn", "8n", 0, 0.1676, 0.2495]], "relaxed_in": "r²SCAN", "before_relaxation": {"source": "a calculated one from the Alexandria database", "space_group": "Cmmm", "cell": {"a": 5.25, "b": 15.653, "c": 7.374}, "sites": [["Ca", "2a", 0, 0, 0], ["Ca", "4i", 0, 0.3347, 0], ["Ca", "4j", 0, 0.3312, 0.5], ["La", "2d", 0, 0, 0.5], ["Zn", "4l", 0, 0.5, 0.2536], ["Zn", "8n", 0, 0.1669, 0.2499]]}}, "values": {"formation_energy_eV_per_atom": -0.255, "energy_above_hull_meV_per_atom": 20, "cohesive_energy_eV_per_atom": 2.19, "band_gap_eV": 0.0, "states_at_fermi_level_per_eV_per_atom": 0.64, "unenhanced_sommerfeld_coefficient_mJ_per_K2_per_mol_of_atoms": 1.51, "density_g_per_cm3": 4.09, "volume_Å3_per_atom": 24.78, "magnetic_order": "none", "dimensions_of_bonding": 3, "is_polar": false, "nearest_neighbours_Å": {"Ca–Zn": 3.14, "La–Zn": 3.16}, "neighbours": {"Ca1": "8 Zn (4 at 3.19 and 4 at 3.21 Å), 4 Ca at 3.66 Å and 2 La at 3.68 Å", "Ca2": "8 Zn at 3.18 Å and 6 Ca (2 at 3.66, 2 at 3.68 and 2 at 3.71 Å)", "Ca3": "8 Zn (2 at 3.14 and 6 at 3.19 Å), 4 Ca (2 at 3.62 and 2 at 3.68 Å) and 2 La at 3.70 Å", "La": "8 Zn (4 at 3.16 and 4 at 3.19 Å) and 6 Ca (2 at 3.68 and 4 at 3.70 Å)", "Zn1": "2 La at 3.16 Å and 6 Ca (2 at 3.18, 2 at 3.19 and 2 at 3.21 Å)", "Zn2": "7 Ca (1 at 3.14, 3 at 3.18 and 3 at 3.19 Å) and 1 La at 3.19 Å"}, "shortest_distances_of_other_pairs_Å": {"Zn–Zn": 3.59}, "lowest_mixture_of_other_formulas": [{"formula": "CaZn", "space_group": "Pnma", "share_of_atoms": 0.667, "formation_energy_eV_per_atom": -0.252, "structure_is_by_analogy": true}, {"formula": "CaLaZn2", "space_group": "Fm-3m", "share_of_atoms": 0.333, "formation_energy_eV_per_atom": -0.322, "structure_is_from": "the Materials Project"}], "energy_above_that_mixture_meV_per_atom": 20}, "notes_on_the_results": {"notes": ["The relaxed crystal is itself among the listed phases, one from Alexandria.", "No lower state came from starting with parallel spins."]}, "run_times": {"relaxation_and_ground_state": ["The learned potential PET-MAD, first guess at the structure, which DFT may not use (12 atoms): 16 s on 4 vCPUs (Intel Xeon).", "r²SCAN single point, 4 runs (12 atoms): from 15 s (120 k-points, light settings) to 27 s (120 k-points, spin-polarised, light settings) on 4 vCPUs (AMD EPYC), summing to 88 s.", "r²SCAN single point (12 atoms, 320 k-points): 9 s on 16 vCPUs (AMD EPYC).", "r²SCAN relaxation (12 atoms, 144 k-points, 4 steps): 12 s on 16 vCPUs (AMD EPYC).", "r²SCAN single point with band energies (12 atoms, 144 k-points, bands at 134 k-points): 13 s on 16 vCPUs (AMD EPYC).", "Together these used 16 vCPU-minutes."]}}